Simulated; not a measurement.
{"series": "On surfaces of Al₂O₃ that end in a halide, CCl₄ hands one Cl to a metal atom, and leaves with one of the surface's halogen atoms", "what_changes": "the face or the site", "about": "These values are gathered from the members' own records, and the series may have further members that aren't given here. A pair of members is compared in the methods that have both. The methods disagree on it if two put it in opposite orders, each by more than any stated margin, and it's otherwise too close to tell if one is within that margin. Signs are counted likewise. A percentage is null where the mean size is within the margin. Agreement between methods doesn't show that they're right.", "quantities": [{"quantity": "the adsorption energy, in eV", "methods_and_checks": ["A model of a step in thermal atomic layer etching. Materials and reagents are varied systematically, so this pair needn't be a known or workable etch. A star marks what is bound to the surface. Each gas is the one written molecule, though some would condense or form dimers, as those of Al and Ga do strongly. Plane-wave PAW DFT on slabs in the DFT code, with no zero-point terms. A learned potential proposed the structures, r²SCAN+rVV10 converged them, and any other method is a single point on those. This sort missed our check against the temperatures at which chlorosilanes begin to exchange Cl for F on fluoride powders, which tests only an order. Over 14 cases, the path's highest point over the free reagent in r²SCAN+rVV10 put 16 of 22 like pairs (73%) in the measured order, where the mark was 75% and chance gives 50%. No other reagent or sort of surface was tested. Si(CH₃)₄, which doesn't react, lay above SiCl₄ on 5 of the 5 fluorides that have both values, where the mark was 5 of 6. No single step's measured barrier was found. RPBE has no dispersion term, so can put a state that dispersion binds, as it does a large adsorbed molecule, far too high. The methods' agreement is therefore also counted without it. A search with twice the effort and another seed led DFT to a highest saddle or a product over 0.1 eV lower in 8 of 28 repeated cases (by up to 1.19 eV), and to another sort of outcome in 3. On bare oxides alone, it found a lower one in 4 of 7. "], "members": [{"member": "amorphous Al₂O₃ with 7.2 F per nm²", "note": "F* + CCl₄ → Cl* + CFCl₃. It's on the prepared surface, which can rebuild to a lower form. Its own record lists a doubt.", "r²SCAN+rVV10": -0.6, "HSE06-D3(BJ)": -0.66, "rev-vdW-DF2": -0.5, "RPBE": 0.18}, {"member": "fluorinated α-Al₂O₃(0001), with 10.2 F per nm²", "note": "F* + CCl₄ → Cl* + CFCl₃. It's on the prepared surface, which can rebuild to a lower form. Its own record lists a doubt.", "r²SCAN+rVV10": -0.43, "HSE06-D3(BJ)": -0.4, "rev-vdW-DF2": -0.28, "RPBE": 0.41, "ωB97M-V": -0.42}, {"member": "fluorinated α-Al₂O₃(0001), with 15.3 F per nm²", "note": "F* + CCl₄ → Cl* + CFCl₃. The gap all but closes on the way. Its own record lists a doubt.", "r²SCAN+rVV10": -0.3, "HSE06-D3(BJ)": -0.38, "rev-vdW-DF2": -0.25, "RPBE": 0.18}], "agreement": {"margin": 0.03, "all methods but RPBE": {"on_each_member's_sign": {"agree": 3, "disagree": 0}, "on_each_pair's_order": {"agree": 2, "disagree": 0, "too_close_to_tell": 1}}, "all methods": {"on_each_member's_sign": {"agree": 0, "disagree": 3}, "on_each_pair's_order": {"agree": 1, "disagree": 1, "too_close_to_tell": 1}}, "HSE06-D3(BJ) against r²SCAN+rVV10": {"on_each_member's_sign": {"agree": 3, "disagree": 0}, "on_each_pair's_order": {"agree": 2, "disagree": 0, "too_close_to_tell": 1}, "mean_difference": -0.0367, "mean_absolute_difference_as_percent_of_the_mean_size": 12.8, "mean_absolute_difference_in_changes_between_members_as_percent_of_their_mean_size": 36.7}, "rev-vdW-DF2 against r²SCAN+rVV10": {"on_each_member's_sign": {"agree": 3, "disagree": 0}, "on_each_pair's_order": {"agree": 2, "disagree": 0, "too_close_to_tell": 1}, "mean_difference": 0.1, "mean_absolute_difference_as_percent_of_the_mean_size": 22.6, "mean_absolute_difference_in_changes_between_members_as_percent_of_their_mean_size": 33.3}, "RPBE against r²SCAN+rVV10": {"on_each_member's_sign": {"agree": 0, "disagree": 3}, "on_each_pair's_order": {"agree": 1, "disagree": 1, "too_close_to_tell": 1}, "mean_difference": 0.7, "mean_absolute_difference_as_percent_of_the_mean_size": 157.9, "mean_absolute_difference_in_changes_between_members_as_percent_of_their_mean_size": 120.0}}}, {"quantity": "the reaction energy, in eV", "methods_and_checks": ["A model of a step in thermal atomic layer etching. Materials and reagents are varied systematically, so this pair needn't be a known or workable etch. A star marks what is bound to the surface. Each gas is the one written molecule, though some would condense or form dimers, as those of Al and Ga do strongly. Plane-wave PAW DFT on slabs in the DFT code, with no zero-point terms. A learned potential proposed the structures, r²SCAN+rVV10 converged them, and any other method is a single point on those. This sort missed our check against the temperatures at which chlorosilanes begin to exchange Cl for F on fluoride powders, which tests only an order. Over 14 cases, the path's highest point over the free reagent in r²SCAN+rVV10 put 16 of 22 like pairs (73%) in the measured order, where the mark was 75% and chance gives 50%. No other reagent or sort of surface was tested. Si(CH₃)₄, which doesn't react, lay above SiCl₄ on 5 of the 5 fluorides that have both values, where the mark was 5 of 6. No single step's measured barrier was found. RPBE has no dispersion term, so can put a state that dispersion binds, as it does a large adsorbed molecule, far too high. The methods' agreement is therefore also counted without it. A search with twice the effort and another seed led DFT to a highest saddle or a product over 0.1 eV lower in 8 of 28 repeated cases (by up to 1.19 eV), and to another sort of outcome in 3. On bare oxides alone, it found a lower one in 4 of 7. "], "members": [{"member": "amorphous Al₂O₃ with 7.2 F per nm²", "note": "F* + CCl₄ → Cl* + CFCl₃. It's on the prepared surface, which can rebuild to a lower form. Its own record lists a doubt.", "r²SCAN+rVV10": -0.03, "HSE06-D3(BJ)": -0.06, "rev-vdW-DF2": 0.08, "RPBE": 0.07}, {"member": "fluorinated α-Al₂O₃(0001), with 10.2 F per nm²", "note": "F* + CCl₄ → Cl* + CFCl₃. It's on the prepared surface, which can rebuild to a lower form. Its own record lists a doubt.", "r²SCAN+rVV10": -0.06, "HSE06-D3(BJ)": -0.1, "rev-vdW-DF2": 0.04, "RPBE": 0.03, "ωB97M-V": -0.04}, {"member": "fluorinated α-Al₂O₃(0001), with 15.3 F per nm²", "note": "F* + CCl₄ → Cl* + CFCl₃. The gap all but closes on the way. The surface after is in the lowest form that was found with the ligand on that atom, and not the path's own. Its own record lists a doubt.", "r²SCAN+rVV10": 0.89, "rev-vdW-DF2": 0.94, "RPBE": 1.08, "HSE06-D3(BJ)": 0.77, "ωB97M-V": 0.85}], "agreement": {"margin": 0.03, "all methods but RPBE": {"on_each_member's_sign": {"agree": 1, "disagree": 2}, "on_each_pair's_order": {"agree": 2, "disagree": 0, "too_close_to_tell": 1}}, "all methods": {"on_each_member's_sign": {"agree": 1, "disagree": 2}, "on_each_pair's_order": {"agree": 2, "disagree": 0, "too_close_to_tell": 1}}, "HSE06-D3(BJ) against r²SCAN+rVV10": {"on_each_member's_sign": {"agree": 2, "disagree": 0, "too_close_to_tell": 1}, "on_each_pair's_order": {"agree": 2, "disagree": 0, "too_close_to_tell": 1}, "mean_difference": -0.0633, "mean_absolute_difference_as_percent_of_the_mean_size": 19.4, "mean_absolute_difference_in_changes_between_members_as_percent_of_their_mean_size": 9.5}, "rev-vdW-DF2 against r²SCAN+rVV10": {"on_each_member's_sign": {"agree": 1, "disagree": 1, "too_close_to_tell": 1}, "on_each_pair's_order": {"agree": 2, "disagree": 0, "too_close_to_tell": 1}, "mean_difference": 0.0867, "mean_absolute_difference_as_percent_of_the_mean_size": 26.5, "mean_absolute_difference_in_changes_between_members_as_percent_of_their_mean_size": 6.3}, "ωB97M-V against r²SCAN+rVV10": {"on_each_member's_sign": {"agree": 2, "disagree": 0}, "on_each_pair's_order": {"agree": 1, "disagree": 0}, "mean_difference": -0.01, "mean_absolute_difference_as_percent_of_the_mean_size": 6.3, "mean_absolute_difference_in_changes_between_members_as_percent_of_their_mean_size": 6.3}, "RPBE against r²SCAN+rVV10": {"on_each_member's_sign": {"agree": 1, "disagree": 0, "too_close_to_tell": 2}, "on_each_pair's_order": {"agree": 2, "disagree": 0, "too_close_to_tell": 1}, "mean_difference": 0.127, "mean_absolute_difference_as_percent_of_the_mean_size": 38.8, "mean_absolute_difference_in_changes_between_members_as_percent_of_their_mean_size": 10.5}}}]}